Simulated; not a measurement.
{"formula": "Ga2GeSe", "space_group": "I-42d", "property": "point defect", "of": {"defect": "B on Ge's site"}, "method": {"name": "r²SCAN supercell at one k-point, searched from several starting structures in PBEsol, corrected for its size, and set against HSE06's band edges", "program": "VASP 6.6.1, with our DFT code for the band edges and the permittivity, and pydefect 0.10.1 for the correction", "known_error": "Twenty-four acceptors' levels were 0.26 eV from measured ones on average, and mostly too deep; formation energies were 0.5 eV off for Schottky and Frenkel pairs, nearly all in halides, and a like calculation of neutral oxygen vacancies was 0.8 eV off."}, "notes": ["Charges from +1 to −1 were calculated, in a supercell of 48 atoms whose images lie 10.7 Å apart. There, at one mean-value k-point, away from Γ, VASP relaxed six defect structures with PBEsol, and then, with r²SCAN, the best at each charge that the defect held. A relaxation stops, often at its first step in the second functional, once it is predicted to gain under 4 meV more in the first or 8 meV in the second, and that gain is counted. One that runs out of steps may have up to 50 meV left. The size correction (after Kumagai and Oba) uses a static permittivity of 15.5 to 16.4 by axis.", "Only the nearest neighbours are listed, so longer bonds may be left out."], "structure": {"cell": {"a": 5.728, "c": 11.579}, "sites": [["Ga", "8d", 0.2283, 0.25, 0.125], ["Ge", "4a", 0, 0, 0], ["Se", "4b", 0, 0, 0.5]], "relaxed_in": "r²SCAN", "starting_structure": "a calculated one from the Alexandria database"}, "values": {"host_band_gap_eV": 1.2, "stable_charges": [0, -1], "transition_levels": [{"charges": "0/-1", "above_valence_band_eV": 0.03, "below_conduction_band_eV": 1.17, "kind": "shallow acceptor"}], "formation_energy_with_fermi_level_at_valence_band_top_eV": {"0": 1.5, "-1": 1.53}, "formation_energy_with_fermi_level_in_mid_gap_eV": 0.94, "growth_for_these_energies": {"favours_the_defect": "most", "chemical_potentials_from_elements_at_0_K_eV": {"B": 0.0, "Ge": -0.03}, "in_equilibrium_with": ["elemental B", "elemental Ga", "solid GaSe from the Materials Project"]}}, "ground_state": {"method": "r²SCAN", "program": "our DFT code", "energy_above_hull_meV_per_atom": 0, "magnetic_order": "none"}, "notes_on_the_results": {"notes": ["Aligned by the mean electrostatic potential, HSE06's valence-band top lies 0.15 eV below r²SCAN's, and its conduction-band bottom 0.22 eV above r²SCAN's, whose gap is 0.83 eV with the supercell's settings. Unless it is said below, a deep level stays put while those edges move, so its depth changes by that edge's shift.", "The level (0/−1) is shallow: no deeper state of its hole was found by a search that began in PBEsol, and a hydrogen-like model with a calculated band mass of 0.55 free-electron masses binds it by roughly 0.03 eV.", "At a charge of −1, it has 4 Ga at 2.09 Å, where Ge had 4 Ga at 2.42 Å.", "The remaining notes are on the crystal's structure and ground state.", "At its size, the gap in r²SCAN is typically 20 to 40% too narrow, by our tests, and can be under half the real one."]}, "run_times": {"this_property": ["Our DFT code, r²SCAN single point (8 atoms, 75 k-points): 15 s on 4 vCPUs (Intel Xeon).", "Our DFT code, HSE06 single point with band energies (8 atoms, 75 k-points, bands at 1 k-point): 26 s on 16 vCPUs (AMD EPYC).", "Our DFT code, r²SCAN single point with band energies (8 atoms, 5×5×5 k-mesh, bands at 4 k-points): 10 s on 4 vCPUs (AMD EPYC).", "Our DFT code, r²SCAN DFPT Γ-point phonons, permittivity and Born charges with their ground state (8 atoms, 147 k-points, further k-points of its own for the field's response): 79 s on 16 vCPUs (AMD EPYC).", "pydefect, finite-size charge corrections, 5 runs: 2 to 3 s each on 4 vCPUs (AMD EPYC), summing to 14 s.", "Its runs, timed or not, include those on the perfect crystal, and any on an element, but not those behind its hull of competing phases."]}}